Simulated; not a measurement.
{"formula": "Ba2TaMoN5", "space_group": "Cmc2_1", "property": "elastic stiffness", "method": {"name": "r²SCAN, from the stresses under strains of about 1% with the atoms relaxed, at 0 K", "program": "dft", "known_error": "In our tests of r²SCAN on semiconductors and insulators without moments, the bulk modulus was typically 6% from the measured one (167 crystals), and the shear modulus 4%, mostly too high (57)."}, "notes": ["The constants are the independent ones, in Voigt's notation, with x along a and y in the plane of a and b.", "The first three moduli are a polycrystal's, as Hill's means of Reuss's and Voigt's bounds, and they give the sound speeds and the Debye temperature. The hydrostatic bulk modulus is a single crystal's, in the limit of zero pressure. The minimum conductivity is Cahill's estimate of what vibrations alone would carry in the same solid fully disordered, at high temperature, and isn't the crystal's.", "An elastically stable crystal can still have unstable vibrations.", "The values leave out spin–orbit coupling.", "The remaining notes are on the crystal's structure and ground state.", "The gap in r²SCAN is typically 20 to 30% too narrow, by our tests."], "caution": "Some of these results are doubtful; see the notes after them.", "values": {"bulk_modulus_GPa": 90.9, "shear_modulus_GPa": 36.2, "young_modulus_GPa": 95.8, "poisson_ratio": 0.32, "elastically_stable": true, "elastic_constants_GPa": {"C11": 224, "C12": 69.2, "C13": 40.4, "C22": 109, "C23": 84.4, "C33": 114, "C44": 44.1, "C55": 35.8, "C66": 48.5}, "density_g_per_cm3": 6.86, "hydrostatic_bulk_modulus_GPa": 89.0, "bulk_modulus_bounds_GPa": [89.0, 92.8], "shear_modulus_bounds_GPa": [29.8, 42.6], "universal_anisotropy_index": 2.2, "bulk_over_shear_modulus": 2.51, "young_moduli_along_x_y_z_GPa": [177, 39.3, 47.9], "linear_compressibilities_along_x_y_z_per_TPa": [2.41, 3.56, 5.27], "longitudinal_sound_speed_km_per_s": 4.5, "transverse_sound_speed_km_per_s": 2.3, "mean_sound_speed_km_per_s": 2.57, "debye_temperature_K": 300, "minimum_lattice_thermal_conductivity_W_per_m_K": 0.77}, "structure": {"cell": {"a": 3.35, "b": 15.751, "c": 11.41}, "sites": [["Ba", "4a", 0, 0.1168, 0], ["Ba", "4a", 0, 0.1358, 0.3551], ["Ta", "4a", 0, 0.2138, 0.6427], ["Mo", "4a", 0, 0.4417, 0.2312], ["N", "4a", 0, 0.0382, 0.6513], ["N", "4a", 0, 0.2932, 0.0395], ["N", "4a", 0, 0.3274, 0.2765], ["N", "4a", 0, 0.3282, 0.6722], ["N", "4a", 0, 0.4968, 0.3649]], "relaxed_in": "r²SCAN", "starting_structure": "a calculated one from the Alexandria database"}, "ground_state": {"method": "r²SCAN", "program": "dft", "energy_above_hull_meV_per_atom": 60, "magnetic_order": "none"}, "notes_on_the_results": {"notes": ["The crystal is so anisotropic that its polycrystal's shear modulus, and what follows from that, is only a rough guide."]}, "run_times": {"this_property": ["r²SCAN relaxation in a fixed cell for the elastic constants, 7 runs (18 atoms, 81 k-points): from 14 s (4 steps) to 41 s (8 steps) on 16 vCPUs, summing to 3.4 min."]}}